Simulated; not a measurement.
{"formula": "MnGa2Se4", "space_group": "P-42m", "property": "surface energy and band edges", "of": {"face": "(1 0 1)", "termination": "half a plane of GaSe2, with Se at 1.90 Å beneath it as cut"}, "method": {"name": "r²SCAN+rVV10 on a slab, with HSE06 for the band edges that are marked so", "program": "dft", "known_error": "Magnets with a gap are untested, and on ten faces of other crystals ionisation energies were on average 0.8 eV too low in r²SCAN and 0.4 eV off in HSE06, and up to 1.7 and 1.1 too low."}, "notes": ["The slab was started in the crystal's magnetic order, and no other was tried at the face.", "The band edges are the crystal's own, and leave out the face's states in the gap.", "The moments are sizes, for each element's outermost atoms, however deep those lie. Each is within a sphere whose radius is about 0.4 of its atom's shortest bond, so a change in that bond at the face changes the value by that alone.", "The cut leaves half of one plane on each side, and a face that ends in a whole plane can have very different values.", "The cut breaks 4.6 Ga–Se (2.42 Å) and 2.3 Mn–Se (2.52 Å) bonds per nm², for the two new faces together.", "The slab's atoms weren't shaken in DFT, so any distortion that orders the orbitals at the face may have been missed. In our tests with a U on six faces whose ions have a choice of orbitals, shaking lowered two surface energies, by 12 and 23%.", "The slab is bare and stoichiometric. A learned potential (PET-OMat) chose its cut and starting positions, from which r²SCAN+rVV10 relaxed it, with its middle held. A reconstruction may have been missed.", "The remaining notes are on the crystal's structure and ground state.", "Without a U, the gap in r²SCAN+rVV10 of a compound with moments on an open d shell can be several times too narrow.", "r²SCAN+rVV10 can choose the wrong magnetic order, or give one to a crystal that really has none."], "caution": "Some of these results are doubtful; see the notes after them.", "structure": {"cell": {"a": 5.443, "c": 5.796}, "sites": [["Mn", "1a", 0, 0, 0], ["Ga", "2f", 0.5, 0, 0.5], ["Se", "4n", 0.2687, 0.2687, 0.2469]], "relaxed_in": "r²SCAN+rVV10", "starting_structure": "a calculated one from the Alexandria database", "slab": {"atoms": 70, "thickness_A": 19.8, "surface_cell": {"a": 9.64, "b": 9.64, "gamma": 68.8}}}, "values": {"surface_energy_J_per_m2": 0.71, "ionisation_energy_eV": 5.63, "electron_affinity_eV": 4.47, "ionisation_energy_hse06_eV": 6.06, "electron_affinity_hse06_eV": 4.22, "gap_at_face_eV": 0.86, "filled_surface_states_above_valence_top_eV": 0.3, "tensile_surface_stress_averaged_over_directions_N_per_m": 0.1, "outer_atoms_move_out_from_slab_middle_A": {"Se": {"least": -0.56, "greatest": 0.03}, "Ga": -0.46}, "moment_within_spheres_of_topmost_atoms_μB": {"Mn": 4.24}, "their_moment_within_spheres_in_the_crystal_μB": {"Mn": 4.24}}, "ground_state": {"method": "r²SCAN+rVV10", "program": "dft", "energy_above_hull_meV_per_atom": 11, "magnetic_order": "antiferromagnetic"}, "notes_on_the_results": {"notes": ["Relaxing moves Se atoms by up to 1.6 Å, so the values are of a face that has rearranged, and may no longer end as it was cut.", "Another cut of this face, which the learned potential puts about as low or lower, wasn't calculated to the end or failed a check.", "The remaining notes are on the crystal's structure and ground state.", "The crystal lies 11 meV per atom above another structure of this formula, a measured one (COD 7222755) in space group I-4."]}, "run_times": {"this_property": ["The learned potential PET-OMat, first guess at the structure, which DFT may not use (14 atoms): 13 s on 4 vCPUs (AMD EPYC).", "The learned potential PET-OMat, screening and relaxations of candidate slabs, 4 runs (at most 96 atoms): from 71 s (1 face) to 6.4 min (13 faces) on 16 vCPUs (AMD EPYC), summing to 11 min.", "r²SCAN+rVV10 relaxation in a fixed cell, 6 runs (spin-polarised, cell with vacuum): from 60 s (28 atoms, 9 k-points, 5 steps) to 4.8 min (84 atoms, 8 k-points, 7 steps) on 16 vCPUs, summing to 14 min.", "r²SCAN+rVV10 single point, 17 runs (spin-polarised): from 21 s (14 atoms, 96 k-points) to 11 min (70 atoms, 36 k-points, cell with vacuum) on 16 vCPUs, summing to 46 min.", "r²SCAN+rVV10 single point, 2 runs (14 atoms, spin-polarised): 25 s (48 k-points) and 59 s (63 k-points) on 4 vCPUs (Intel Xeon).", "r²SCAN+rVV10 single point with band energies, 3 runs (spin-polarised, cell with vacuum): from 1.7 min (42 atoms, 16 k-points, bands at 16 k-points) to 7.5 min (70 atoms, 9 k-points, bands at 14 k-points) on 16 vCPUs, summing to 14 min.", "r²SCAN+rVV10 single point with band energies (14 atoms, 36 k-points, bands at 1 k-point, spin-polarised): 21 s on 4 vCPUs (Intel Xeon).", "HSE06 single point with band energies (14 atoms, 36 k-points, bands at 1 k-point, spin-polarised): 51 s on 16 vCPUs (Intel Xeon).", "HSE06 single point, 3 runs (spin-polarised, cell with vacuum): from 2.6 min (28 atoms, 9 k-points) to 9.8 min (56 atoms, 6 k-points) on 16 vCPUs, summing to 20 min.", "Together these used 28 vCPU-hours.", "These runs were for 5 cuts of its faces together."]}}